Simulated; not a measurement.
{"formula": "Cs5NpO5", "space_group": "C2/m", "property": "Mössbauer parameters", "of": {"nucleus": "237Np"}, "method": {"name": "r²SCAN", "program": "dft", "known_error": "In our tests its isomer shifts missed 6 measured ones by 6 mm/s on average, of a range of 92."}, "notes": ["The parameters are for atoms at rest. They are calculated with harder PAW data than usual. Velocities are for the γ ray of 59.54 keV. They are calculated without the U, on the structure and in the magnetic order that r²SCAN+U gave. The coupling is eQVzz, for the ground level's tabulated quadrupole moment Q of +3886 mb (Stone, IAEA, INDC(NDS)-0833, 2021).", "The isomer shift is against NpAl₂, from the density at the nucleus by a straight line that is fitted to the measured shifts of 6 sites. So few sites, of which only one is in a metal, make the known error itself unsure. The one of Np(VI) was missed by 16 mm/s when it was left out of the fit. We haven't compared this nucleus's calculated couplings with measured ones.", "Spin–orbit coupling is left out, which can move the gradients at and beside Np. In our tests it moved some heavy elements' by next to nothing, and Bi's in Bi₂Se₃ by over half.", "The gradients are those of the magnetic state, whose order, uneven filling of the orbitals or slight distortion can give a site a gradient or an asymmetry that the structure's symmetry forbids.", "The line was fitted to shifts from −57 to +35 mm/s, so one outside that range may be further off.", "The remaining notes are on the crystal's structure and ground state.", "The ground state's moments on neptunium are the spins alone, without the orbital moments that spin–orbit coupling brings. The real moments on neptunium, and their order, may be quite different, or they may vanish.", "r²SCAN+U can choose the wrong magnetic order, or give one to a crystal that really has none."], "caution": "The crystal's structure or ground state is in some doubt; see the notes after the results.", "structure": {"cell": {"a": 15.311, "b": 4.508, "c": 10.156, "beta": 101.19}, "sites": [["Cs", "2a", 0, 0, 0], ["Cs", "4i", 0.3456, 0, 0.6437], ["Cs", "4i", 0.3649, 0, 0.2512], ["Np", "2c", 0, 0, 0.5], ["O", "2d", 0, 0.5, 0.5], ["O", "4i", -0.0061, 0, 0.6984], ["O", "4i", 0.1335, 0, 0.5487]], "relaxed_in": "r²SCAN+U (U = 1 eV on Np)", "starting_structure": "a guess, made by putting other elements into another crystal's structure, and relaxing or resizing it with learned potentials"}, "values": {"sites": {"Np": {"isomer_shift_mm_per_s": -58, "quadrupole_coupling_mm_per_s": null}}}, "ground_state": {"method": "r²SCAN+U", "program": "dft", "energy_above_hull_meV_per_atom": 10, "magnetic_order": "antiferromagnetic"}, "notes_on_the_results": {"notes": ["At Np the calculation gives a quadrupole coupling eQVzz of +12.63 mm/s, from Vzz = +6.46 towards a neighbouring O and η = 0.58, with Vzz in 10²¹ V/m².", "No quadrupole coupling is given as a value, since the f shell may be partly filled, and this calculation can't be relied on for which of its orbitals are filled.", "No hyperfine field is given, since at Np it usually comes mostly from the 5f electrons' orbital moment, which needs spin–orbit coupling.", "The remaining notes are on the crystal's structure and ground state.", "The electrons with a U may settle in several states, and this is the lowest that a search found in this cell.", "The crystal comes out as a metal with its U, which suits insulators: a U favours moments, and an order of charges or orbitals that would open a gap can be missed."]}, "run_times": {"this_property": ["r²SCAN single point, 2 runs (22 atoms, spin-polarised): 48 s (18 k-points) and 1.9 min (60 k-points) on 16 vCPUs (Intel Xeon).", "r²SCAN single point with electric field gradients (22 atoms, 60 k-points, spin-polarised, 800 eV cutoff): 8.6 min on 16 vCPUs (Intel Xeon).", "Together these used 3.0 vCPU-hours."]}}